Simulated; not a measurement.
{"formula": "RbTi2(PO4)3", "space_group": "R-3c", "property": "the elastic constants, and the bulk, shear and Young's moduli, in a hybrid", "method": {"name": "small strains in a hybrid, starting from the crystal as relaxed in r²SCAN0", "program": "dft", "run_in": "r²SCAN0", "as_run": ["The DFT code strained the relaxed crystal in r²SCAN0. Its stresses are corrected for a coarse k-mesh by runs of r²SCAN."], "in_general": "The crystal is strained slightly along each independent direction, in the hybrid that relaxed it and its own magnetic order. Each cell's atoms are relaxed on a coarse k-mesh, and r²SCAN's change of stress on a fine one corrects for that, except in a magnetic or correlated insulator, or where a strain nearly closes r²SCAN's gap. The moduli are Hill's means at 0 K. The DFT code relaxes the crystal and each strained cell's atoms, and gives the stresses. Our own scripts combine them and fit the constants."}, "notes": ["The DFT code strained the relaxed crystal in r²SCAN0. Its stresses are corrected for a coarse k-mesh by runs of r²SCAN."], "structure": {"cell": {"a": 8.277, "c": 23.494}, "sites": [["Rb", "6b", 0, 0, 0], ["Ti", "12c", 0, 0, 0.1512], ["P", "18e", 0.2798, 0, 0.25], ["O", "36f", 0.031, 0.2007, 0.898], ["O", "36f", 0.0649, 0.2116, 0.1995]], "relaxed_in": "r²SCAN0", "starting_structure": "a measured one from the Crystallography Open Database"}, "values": {"bulk_modulus_in_GPa": 140, "shear_modulus_in_GPa": 68, "Young's_modulus_in_GPa": 175}, "notes_on_the_results": {"notes": ["Elastic constants in GPa (atoms relaxed under strains of about 1%, x along a and y in the plane of a and b): C₁₁ = 195, C₁₂ = 80.8, C₁₃ = 120, C₃₃ = 263, C₄₄ = 93.7, C₁₄ = −12.7.", "A polycrystal, by Hill's mean: bulk modulus 140 GPa, shear modulus 67.5 GPa, Young's modulus 175 GPa, Poisson's ratio 0.29.", "Held at r²SCAN0's lattice and not its own, and with its atoms relaxed, r²SCAN gives a bulk modulus of 135 GPa and a shear modulus of 61.4 GPa."]}, "run_times": {"this_calculation": ["r²SCAN relaxation in a fixed cell for the elastic constants, 5 runs (36 atoms, 50 k-points): from 20 s to 38 s (both of those: 7 steps) on 16 vCPUs (AMD EPYC), summing to 2.2 min.", "r²SCAN0 relaxation in a fixed cell for the elastic constants, 4 runs (36 atoms, 2×2×2 k-mesh): from 28 s (5 steps) to 33 s (3 steps) on 16 vCPUs (AMD EPYC), summing to 2.0 min.", "r²SCAN single point for the elastic constants, 4 runs (36 atoms, 2×2×2 k-mesh): 9 s each on 4 vCPUs (AMD EPYC), summing to 36 s.", "r²SCAN single point for the elastic constants, 4 runs (36 atoms, 50 k-points): 7 to 10 s each on 16 vCPUs (AMD EPYC), summing to 32 s.", "Together these used 79 vCPU-minutes."]}}